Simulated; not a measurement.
{"formula": "Ra2PoO", "space_group": "P4/nmm", "property": "effective masses", "method": {"name": "r²SCAN+rVV10 without spin–orbit coupling or phonons, as the bare bands' conductivity masses, averaged over each edge's carriers at 300 K", "program": "The DFT code and BoltzTraP2 26.3.1", "known_error": "Without spin–orbit coupling, masses in compounds of Tl, Pb, Bi, Po or At can be far off, and in our tests on two lead chalcogenides were about four times the measured ones or more."}, "notes": ["A carrier's mass is the harmonic mean over directions.", "The distance to the next band is the least at one k-point, among the states within 0.1 eV of the edge.", "Spin–orbit coupling on its heavy atoms can change the masses markedly.", "Coordinates of k are in the reciprocal axes of the conventional cell.", "The remaining notes are on the crystal's structure and ground state.", "Nearly all the compounds of Po and Ra from which the hull is built are copies of like elements' compounds, so a missing competing phase is likelier than usual.", "Without spin–orbit coupling, the gap in r²SCAN+rVV10 of a compound of Pb, Bi or Po can be far wider than the real one, as it is in PbTe and Bi₂Te₃.", "With spin–orbit coupling a gap in r²SCAN+rVV10 is usually too narrow, so it needn't be nearer the real one than the gap without."], "caution": "Some of these results are doubtful; see the notes after them.", "values": {"electron_mass_mₑ": 0.37, "electron_masses_by_direction_mₑ": {"in the ab plane": 0.29, "along c": 0.85}, "electron_density_of_states_mass_mₑ": 0.41, "effective_density_of_conduction_states_at_300_K_per_cm3": 6.6e+18, "conduction_bottom_at": "Γ", "distance_to_the_next_conduction_band_eV": 0.1, "hole_mass_mₑ": 0.96, "hole_masses_by_direction_mₑ": {"in the ab plane": 4.3, "along c": 0.38}, "hole_density_of_states_mass_mₑ": 2.9, "effective_density_of_valence_states_at_300_K_per_cm3": 1.2e+20, "valence_top_at": "Γ", "distance_to_the_next_valence_band_eV": 0.0}, "structure": {"origin_choice": 2, "cell": {"a": 5.239, "c": 10.386}, "sites": [["Ra", "2a", 0.75, 0.25, 0], ["Ra", "2c", 0.25, 0.25, 0.3315], ["Po", "2c", 0.25, 0.25, 0.704], ["O", "2c", 0.25, 0.25, 0.0891]], "relaxed_in": "r²SCAN+rVV10", "starting_structure": "a guess, made by putting other elements into another crystal's structure, with its cell estimated from like compounds, by learned potentials and a fit to DFT's volumes"}, "ground_state": {"method": "r²SCAN+rVV10", "program": "dft", "energy_above_hull_meV_per_atom": 0, "magnetic_order": "none"}, "notes_on_the_results": {"notes": ["With spin–orbit coupling the valence top is at a point near k = (0, 0, 0.24), so the holes' masses may differ from these."]}, "run_times": {"this_property": ["r²SCAN+rVV10 single point with band energies, 2 runs (8 atoms, 36 k-points): 21 s (bands at 1 k-point) and 34 s (bands at 30 k-points) on 4 vCPUs (Intel Xeon).", "r²SCAN+rVV10 single point with band energies, 5 runs (8 atoms, 36 k-points): from 21 s (bands at 152 k-points) to 49 s (bands at 320 k-points) on 16 vCPUs (Intel Xeon), summing to 2.9 min.", "BoltzTraP2, band interpolation and Boltzmann transport (8 atoms, 7 bands, 649 irreducible k-points): 13 s on 4 vCPUs (AMD EPYC).", "Together these used 51 vCPU-minutes."]}}